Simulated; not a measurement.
{"conductor": "Mo (bcc)", "grain_boundary": "asymmetric 33.6° boundary (-2 -13 5)/(-3 -3 2) (Σ33)", "guest": "O", "series": ["One O atom in each repeat of the asymmetric 33.6° boundary (-2 -13 5)/(-3 -3 2) (Σ33) of Mo (bcc)"], "method_of_the_energies": "Plane-wave PAW DFT in our DFT code, at 0 K, without vibrations or spin–orbit coupling. The periodic cell has 282 atoms, and two boundaries about 16 Å apart, which an inversion makes alike. r²SCAN relaxed its atoms (to 0.015 eV/Å, on a coarser mesh, and without the program's test for saddles) and its third vector. The energies are single points on a mesh of 16 k-points in the whole zone, in a single layer along the normal, with a Gaussian smearing of 0.15 eV extrapolated to none, and with the search for lower electronic states on. Those in PBEsol and RPBE are on r²SCAN's structures, scaled evenly to each method's own bulk volume. The plane waves fade out smoothly around 540 eV in r²SCAN, 510 eV in PBEsol and 510 eV in RPBE. The segregation energy is the cost of moving the guest to the boundary from the perfect crystal, so a negative one favours the boundary. In the perfect crystal the guest has the lowest of 3 forms that r²SCAN relaxed, in holes that a learned potential proposed or in an atom's place. That cell is fixed, and has 144 sites and 64 k-points. Any of the host's atoms that are gained or lost count at the bulk's energy. The clean boundary has the same cutoffs and k-points.", "method_of_the_resistance": "Landauer transmission at zero bias between two semi-infinite perfect crystals, from plane-wave PAW DFT in our DFT code, in r²SCAN, PBEsol and LAK (the meta-GGA of Lebeda, Aschebrock and Kümmel), all on one structure. The junction's potential comes from a slab of 407 atoms, with about 15 Å or more of each crystal, k-points that span 38 Å or more, a Gaussian smearing of 0.1 eV and no search for lower electronic states. Each crystal's potential comes from a bulk run of its own. The plane waves fade out smoothly around 540 eV in r²SCAN, 510 eV in PBEsol and 570 eV in LAK. The conductance per area, G, is averaged over the electrons' energies at 300 K, with the atoms at rest, and is summed over 42 inequivalent k-points in r²SCAN, on a fixed mesh of 10×8. With G₁ and G₂ the perfect crystals' ballistic conductances, the specific resistance is 1/G − (1/G₁ + 1/G₂)/2, a formula that takes the arriving electrons' directions to be randomised. 1 fΩ m² is 10⁻¹⁵ Ω m². The junction is one boundary of the periodic cell, cut midway to the next on each side, and not relaxed again. The program's second, refined self-consistent run was left out.", "structure_found_by": "The clean boundary is the lowest that r²SCAN relaxed after a search on learned potentials. The learned potential PET-MAD relaxed one O atom in each of 231 of the boundary's holes, which gave 90 unlike sites that lie within 4 Å of its plane and beside a disturbed atom. This series takes that potential's three lowest, and others spread evenly over its ranks. This one was number 86 from the lowest, and r²SCAN relaxed it, with no annealing. The guests repeat with the cell.", "tests": "For three lone O and C atoms at such boundaries in Ru and Cu, finer meshes at the boundary changed the segregation energy by at most 0.025 eV (2.5%). A finer sum over k-points, with 15 Å of each crystal in place of 11, changed the added resistance by at most 3% of itself. Thicker grains weren't tested with a guest. Without one, grains about 1.7 times as thick changed the resistance by 7% in MoSi2, by 4% in Cu and by under 2% in seven other conductors. On 15 ordered grain boundaries in 11 conductors, 25 Å of each crystal in the slab changed the resistance by at most 0.5%. As a second code, SIESTA with TBtrans repeated 21 of our smaller general boundaries and faults in PBEsol, on the same structures and by the same formula. Of those, 9 had guests, and all were drawn at random. Our DFT code's whole resistance differed from SIESTA's by a median 0.9%, and by at most 19%.", "lab_check": "We found no usable measurement of what a known amount of an impurity adds to a boundary's resistance. On elemental metals' clean boundaries this method missed its lab check, as in earlier studies, since real polycrystals resisted up to several times as much. These energies haven't been compared with measurements.", "geometry": {"chosen": "At random, from the boundaries with unlike planes on the two sides that fit a small periodic cell, are turned by over 15° and lie over 10° from a symmetric one, leaving out those near Σ3 to Σ11. It stands for a general boundary, but isn't a draw from a real film's.", "lower grain": {"plane": "(-2 -13 5)", "along_x": "[-1 -1 -3]"}, "upper grain": {"plane": "(-3 -3 2)", "along_x": "[-1 -1 -3]"}, "disorientation_deg": 33.6, "that_smallest_equivalent_rotation's_axis_from_the_boundary's_normal_deg": 90, "sigma": 33, "largest_strain_of_either_grain_in_the_plane_percent": 0.0, "r²SCAN_lattice_constants_A": [3.151, 3.151, 3.151]}, "guests_per_nm2": 0.72, "segregation_energy_eV": {"r²SCAN": -0.54, "PBEsol": -0.54, "RPBE": -0.52}, "resistance": {"r²SCAN": {"specific_resistance_fOhm_m2": 0.953, "conductance_per_fOhm_m2": 0.5628, "perfect_crystal's_ballistic_conductance_per_fOhm_m2": {"lower grain": 1.22, "upper grain": 1.21}, "percent_of_channels_reflected": {"lower grain": 54.0, "upper grain": 53.3}, "percent_that_must_reflect_for_want_of_a_channel_at_the_same_wavevector_of_this_cell": {"lower grain": 6.0, "upper grain": 4.0}, "change_in_the_resistance_on_every_other_k_point_percent": 1.5}, "PBEsol": {"specific_resistance_fOhm_m2": 0.911, "conductance_per_fOhm_m2": 0.5854, "perfect_crystal's_ballistic_conductance_per_fOhm_m2": {"lower grain": 1.27, "upper grain": 1.24}, "percent_of_channels_reflected": {"lower grain": 53.7, "upper grain": 53.0}, "percent_that_must_reflect_for_want_of_a_channel_at_the_same_wavevector_of_this_cell": {"lower grain": 5.0, "upper grain": 4.0}, "change_in_the_resistance_on_every_other_k_point_percent": 1.4}, "LAK": {"specific_resistance_fOhm_m2": 1.02, "conductance_per_fOhm_m2": 0.5351, "perfect_crystal's_ballistic_conductance_per_fOhm_m2": {"lower grain": 1.18, "upper grain": 1.17}, "percent_of_channels_reflected": {"lower grain": 54.6, "upper grain": 54.1}, "percent_that_must_reflect_for_want_of_a_channel_at_the_same_wavevector_of_this_cell": {"lower grain": 6.0, "upper grain": 5.0}, "change_in_the_resistance_on_every_other_k_point_percent": 1.0}}, "its_range_across_methods_as_percent_of_their_mean": 10.9, "resistivity_that_one_such_boundary_across_a_line_every_10_nm_would_add_uOhm_cm": {"r²SCAN": 9.53, "PBEsol": 9.11, "LAK": 10.2}, "the_clean_boundary": {"r²SCAN_energy_J_m2": 2.08, "specific_resistance_fOhm_m2": {"r²SCAN": 0.838, "PBEsol": 0.813, "LAK": 0.886}}, "added_resistance": {"fOhm_m2": {"r²SCAN": 0.115, "PBEsol": 0.098, "LAK": 0.13}, "as_percent_of_the_clean": {"r²SCAN": 13.7, "PBEsol": 12.1, "LAK": 14.6}, "agreement": "Every method has the resistance rise.", "fOhm_m2_on_every_other_k_point": {"r²SCAN": 0.117, "PBEsol": 0.102, "LAK": 0.13}}, "the_boundary": {"about": "In r²SCAN, against the perfect crystal with as many atoms. An atom is disturbed if its dozen or so nearest neighbours lie, as a root mean square, over 0.27 Å from their places on either side. Those counts, the distances and the holes are of the host's atoms alone. A guest's neighbours reach to 1.25 times its shortest bond to another element, allowing for the atoms' sizes.", "guests": [{"height_over_the_boundary's_plane_A": -1.7, "neighbours_A": [["Mo", 1.94], ["Mo", 1.96], ["Mo", 2.03], ["Mo", 2.13], ["Mo", 2.3]], "Voronoi_volume_A3": 10.1, "Bader_charge_e": -1.27}], "the_guest_in_the_bulk": {"sort": "an added atom", "neighbours_A": [["Mo", 1.94], ["Mo", 1.94], ["Mo", 2.12], ["Mo", 2.2], ["Mo", 2.28], ["Mo", 2.42]], "Voronoi_volume_A3": 9.8, "Bader_charge_e": -1.28}, "farthest_that_a_host_atom_moved_A": 0.79, "with_the_guests": {"repeat's_area_A2": 139.7, "excess_volume_A3_per_A2": 0.27, "disturbed_atoms_per_nm2": 34.4, "thickness_of_their_layer_A": 6.3, "change_in_pairs_within_3.8_A_per_nm2": {"Mo–Mo": -8.6}, "shortest_distances_A": {"Mo–Mo": {"here": 2.44, "in_the_bulk": 2.73}}, "roomiest_hole's_distance_to_its_atoms_A": {"here": 2.11, "in_the_bulk": 1.76}}, "clean": {"repeat's_area_A2": 139.7, "excess_volume_A3_per_A2": 0.24, "disturbed_atoms_per_nm2": 31.5, "thickness_of_their_layer_A": 5.3, "change_in_pairs_within_3.8_A_per_nm2": {"Mo–Mo": -8.6}, "shortest_distances_A": {"Mo–Mo": {"here": 2.5, "in_the_bulk": 2.73}}, "roomiest_hole's_distance_to_its_atoms_A": {"here": 2.09, "in_the_bulk": 1.76}}}, "structure": {"repeat_in_the_plane_A": [[10.4499, 0.0, 0.0], [0.0, 13.3676, 0.0]], "lower_crystal": {"fills_the_heights_below_A": 0.0, "vectors_A": [[-5.225, 0.0, 0.0], [0.0, -13.3676, 0.0], [0.475, 5.1985, 0.2239]], "atoms_A": [["Mo", 7.6, 4.085, -0.112]]}, "atoms_between_A": [["Mo", 2.852, 9.283, 0.084], ["Mo", 8.08, 9.289, 0.106], ["Mo", 3.323, 1.114, 0.344], ["Mo", 8.55, 1.117, 0.347], ["Mo", 3.797, 6.311, 0.555], ["Mo", 9.025, 6.313, 0.575], ["Mo", 4.275, 11.517, 0.768], ["Mo", 9.501, 11.519, 0.776], ["Mo", 4.747, 3.343, 1.023], ["Mo", 9.974, 3.341, 1.031], ["Mo", 0.001, 8.544, 1.212], ["Mo", 5.231, 8.543, 1.216], ["Mo", 5.701, 0.375, 1.46], ["Mo", 0.471, 0.374, 1.46], ["Mo", 0.948, 5.563, 1.686], ["Mo", 6.183, 5.564, 1.691], ["Mo", 1.423, 10.782, 1.89], ["Mo", 6.654, 10.777, 1.902], ["Mo", 1.897, 2.598, 2.143], ["Mo", 7.122, 2.599, 2.157], ["Mo", 2.38, 7.795, 2.32], ["Mo", 7.607, 7.791, 2.348], ["Mo", 2.848, 13.003, 2.576], ["Mo", 8.075, 12.997, 2.587], ["Mo", 3.329, 4.809, 2.797], ["Mo", 8.557, 4.826, 2.829], ["Mo", 3.8, 10.037, 2.985], ["Mo", 9.013, 10.024, 3.02], ["Mo", 4.269, 1.852, 3.272], ["Mo", 9.496, 1.857, 3.282], ["Mo", 4.743, 7.049, 3.443], ["Mo", 9.968, 7.051, 3.466], ["Mo", 5.217, 12.254, 3.686], ["Mo", 10.437, 12.25, 3.696], ["Mo", 5.71, 4.074, 3.95], ["Mo", 0.471, 4.08, 3.963], ["Mo", 0.968, 9.294, 4.078], ["Mo", 6.189, 9.293, 4.11], ["Mo", 6.64, 1.113, 4.37], ["Mo", 1.411, 1.108, 4.37], ["Mo", 1.902, 6.277, 4.554], ["Mo", 7.099, 6.284, 4.587], ["Mo", 2.364, 11.52, 4.822], ["Mo", 7.584, 11.523, 4.848], ["Mo", 2.856, 3.334, 5.06], ["Mo", 8.089, 3.36, 5.083], ["Mo", 3.366, 8.555, 5.188], ["Mo", 8.513, 8.577, 5.219], ["Mo", 3.791, 0.358, 5.503], ["Mo", 9.016, 0.365, 5.505], ["Mo", 4.258, 5.514, 5.691], ["Mo", 9.476, 5.509, 5.758], ["Mo", 4.694, 10.746, 5.885], ["Mo", 9.912, 10.736, 5.902], ["Mo", 0.679, 7.89, 6.202], ["Mo", 5.21, 2.598, 6.212], ["Mo", -0.009, 2.604, 6.226], ["Mo", 5.575, 7.835, 6.31], ["Mo", 6.14, 12.978, 6.565], ["Mo", 0.909, 12.968, 6.59], ["Mo", 1.502, 4.721, 6.89], ["Mo", 6.641, 4.725, 6.928], ["Mo", 1.901, 9.971, 7.003], ["Mo", 7.114, 9.952, 7.063], ["O", 9.543, 7.321, 7.17], ["Mo", 2.375, 1.913, 7.231], ["Mo", 7.604, 1.931, 7.233], ["Mo", 2.836, 7.056, 7.377], ["Mo", 7.614, 7.073, 7.408], ["Mo", 3.186, 12.339, 7.787], ["Mo", 8.389, 12.409, 7.815], ["Mo", 3.8, 3.959, 8.209], ["Mo", 4.17, 9.084, 8.278], ["Mo", 9.056, 3.971, 8.284], ["Mo", 10.232, 0.999, 8.397], ["Mo", 5.032, 1.004, 8.399], ["Mo", 0.122, 6.131, 8.446], ["Mo", 5.153, 6.212, 8.469], ["Mo", 0.136, 11.249, 8.543], ["Mo", 5.432, 11.366, 8.602], ["Mo", 9.339, 8.584, 8.877], ["Mo", 2.535, 5.988, 9.658], ["Mo", 7.766, 6.033, 9.685], ["Mo", 2.59, 1.565, 9.707], ["Mo", 7.808, 1.61, 9.714], ["Mo", 7.89, 10.578, 9.718], ["Mo", 2.657, 10.617, 9.738], ["Mo", 1.15, 3.729, 10.009], ["Mo", 6.351, 3.778, 10.008], ["Mo", 6.448, 8.37, 10.024], ["Mo", 1.29, 8.372, 10.102], ["Mo", 1.274, 12.791, 10.316], ["Mo", 6.553, 12.819, 10.374], ["Mo", 10.188, 6.073, 10.927], ["Mo", 5.008, 1.666, 10.959], ["Mo", 10.228, 1.655, 10.961], ["Mo", 4.976, 6.042, 10.973], ["Mo", 5.038, 10.495, 11.014], ["Mo", 10.273, 10.524, 11.045], ["Mo", 3.601, 8.277, 11.517], ["Mo", 8.785, 3.845, 11.519], ["Mo", 3.538, 3.819, 11.521], ["Mo", 3.65, 12.771, 11.547], ["Mo", 8.814, 8.301, 11.547], ["Mo", 8.876, 12.773, 11.564], ["Mo", 2.121, 6.066, 12.232], ["Mo", 7.349, 6.074, 12.243], ["Mo", 2.154, 1.635, 12.279], ["Mo", 7.379, 1.655, 12.29], ["Mo", 7.403, 10.525, 12.306], ["Mo", 2.182, 10.532, 12.321], ["Mo", 0.721, 3.858, 12.89], ["Mo", 5.965, 8.289, 12.895], ["Mo", 0.748, 8.291, 12.896], ["Mo", 5.952, 3.851, 12.896], ["Mo", 0.757, 12.779, 12.957], ["Mo", 5.976, 12.774, 12.959], ["Mo", 9.74, 6.068, 13.582], ["Mo", 4.512, 6.06, 13.582], ["Mo", 4.525, 1.634, 13.598], ["Mo", 9.752, 1.639, 13.599], ["Mo", 4.545, 10.526, 13.617], ["Mo", 9.767, 10.525, 13.623], ["Mo", 3.115, 8.287, 14.241], ["Mo", 3.101, 3.852, 14.247], ["Mo", 8.329, 3.859, 14.247], ["Mo", 8.336, 8.291, 14.258], ["Mo", 3.125, 12.773, 14.27], ["Mo", 8.351, 12.772, 14.273], ["Mo", 1.673, 6.071, 14.919], ["Mo", 6.896, 6.072, 14.923], ["Mo", 1.693, 10.528, 14.947], ["Mo", 6.914, 10.528, 14.948], ["Mo", 6.91, 1.627, 14.949], ["Mo", 1.683, 1.629, 14.949], ["Mo", 5.478, 8.293, 15.593], ["Mo", 0.262, 3.845, 15.599], ["Mo", 5.486, 3.842, 15.599], ["Mo", 0.261, 8.3, 15.602], ["Mo", 0.276, 12.766, 15.621], ["Mo", 5.494, 12.769, 15.623]], "upper_crystal": {"fills_the_heights_above_A": 15.946, "vectors_A": [[0.0, -4.4559, 0.0], [5.225, 0.0, 0.0], [-1.425, 2.2279, 0.6717]], "atoms_A": [["Mo", 9.284, 6.076, 16.282]]}}, "run_times": ["relaxations of the guest in the boundary's holes, on the learned potential PET-MAD (282 atoms): 1,142 s on 32 vCPUs (AMD EPYC).", "r²SCAN relaxation of the boundary with its guest, in our DFT code (282 atoms): 35 s on one H200.", "r²SCAN single points of the grains' perfect crystals, in our DFT code, 2 runs (1 atoms): 9 to 13 s each on one H200.", "r²SCAN relaxation of the clean boundary, in our DFT code (280 atoms): 13 s on one H200.", "relaxations of the guest in the perfect crystal's holes, on the learned potential PET-MAD (145 atoms): 72 s on 32 vCPUs (AMD EPYC).", "r²SCAN relaxation of the guest in the perfect crystal, in our DFT code, 3 runs (144 to 145 atoms): 22 to 33 s each on one H200.", "r²SCAN single point of the perfect supercell, in our DFT code, 2 runs (144 atoms): 8 to 79 s each on one H200.", "r²SCAN single point of the guest in the perfect crystal, in our DFT code (145 atoms): 90 s on one H200.", "PBEsol relaxation of the bulk, in our DFT code (1 atoms): 7 s on 16 vCPUs (AMD EPYC).", "PBEsol single point of the guest in the perfect crystal, in our DFT code (145 atoms): 57 s on one H200.", "PBEsol single point of the perfect supercell, in our DFT code (144 atoms): 38 s on one H200.", "RPBE relaxation of the bulk, in our DFT code (1 atoms): 9 s on 16 vCPUs (AMD EPYC).", "RPBE single point of the guest in the perfect crystal, in our DFT code (145 atoms): 58 s on one H200.", "RPBE single point of the perfect supercell, in our DFT code (144 atoms): 38 s on one H200.", "r²SCAN single point of the bicrystal with its guests, in our DFT code (282 atoms): 165 s on one H200.", "PBEsol single point of the bicrystal with its guests, in our DFT code (282 atoms): 98 s on one H200.", "PBEsol single points of the grains' perfect crystals, in our DFT code (1 atoms): 11 s on one H200.", "RPBE single point of the bicrystal with its guests, in our DFT code (282 atoms): 106 s on one H200.", "RPBE single points of the grains' perfect crystals, in our DFT code (1 atoms): 14 s on one H200.", "r²SCAN single point of the bicrystal, in our DFT code (280 atoms): 155 s on one H200.", "PBEsol single point of the bicrystal, in our DFT code (280 atoms): 84 s on one H200.", "RPBE single point of the bicrystal, in our DFT code (280 atoms): 87 s on one H200.", "r²SCAN transmission in our DFT code, 2 runs (406 to 407 atoms): 482 to 507 s each on one H200.", "PBEsol transmission in our DFT code, 2 runs (406 to 407 atoms): 441 to 444 s each on one H200.", "LAK transmission in our DFT code, 2 runs (406 to 407 atoms): 514 to 528 s each on one H200.", "r²SCAN relaxation of the boundary with its guests taken out again, in our DFT code (280 atoms): 31 s on one H200."]}